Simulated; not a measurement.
{"formula": "TlAlF4", "space_group": "C2/c", "property": "relaxed structure and formation energy", "method": {"name": "r²SCAN", "program": "our DFT code", "known_error": "On oxides and halides in our tests, it missed measured formation enthalpies by 0.07 eV per atom and volumes by 1% on average. Its competing phases and elements may have used any of our builds. Put on one zero, their energies agreed within 0.13 meV per atom in nine of ten, but about one magnetic run in fifty ended in another state."}, "notes": ["A learned potential took the relaxation's first steps, and DFT finished it. No distortion of lower symmetry was looked for, except any that an order of spins or orbitals brings, so the crystal may be unstable against one.", "The values with spin–orbit coupling rest on a further run, with no atom moved. All the others leave it out. In our tests on six compounds, our DFT code and VASP differed by 0.01 eV per atom on average in the coupling's effect on the formation energy.", "The hull is built from a list of measured and predicted phases of these elements, in the same method. Most of those were relaxed by a learned potential and then loosely by DFT, which in a few left the potential's cell as it was.", "Without spin–orbit coupling, which lowers free atoms of Tl, Pb, Bi and Po, the cohesive energy is too high.", "A label such as F1 counts that element's sites, in the structure's order.", "The formation energy is relative to hcp Tl, fcc Al and F₂ molecules.", "Without spin–orbit coupling, the gap in r²SCAN of a halide of Tl or Pb is typically about 10% too narrow.", "With spin–orbit coupling a gap in r²SCAN is usually too narrow, so it needn't be nearer the real one than the gap without."], "values": {"formation_energy_eV_per_atom": -3.262, "energy_above_hull_meV_per_atom": 0, "cohesive_energy_eV_per_atom": 4.79, "band_gap_eV": 4.93, "gap_is_direct": false, "least_direct_gap_eV": 4.96, "density_g_per_cm3": 6.25, "volume_Å3_per_atom": 13.62, "magnetic_order": "none", "formation_energy_with_spin_orbit_eV_per_atom": -3.23, "band_gap_with_spin_orbit_eV": 4.67, "least_direct_gap_with_spin_orbit_eV": 4.7, "dimensions_of_bonding": 3, "is_polar": false, "nearest_neighbours_Å": {"Al–F": 1.77, "Tl–F": 2.68}, "neighbours": {"Tl": "8 F at 2.68 to 3.14 Å [2 more F at 3.25 Å]", "Al": "6 F (2 at 1.77, 2 at 1.83 and 2 at 1.84 Å) [AlF₆ octahedron]", "F1": "1 Al at 1.77 Å and 4 Tl at 2.68 to 3.14 Å", "F2": "2 Al at 1.83 and 1.84 Å (156° apart)"}, "shortest_distances_of_other_pairs_Å": {"Tl–Tl": 3.51, "Al–Al": 3.59}, "lowest_mixture_of_other_formulas": [{"formula": "Tl3AlF6", "space_group": "Pnma", "share_of_atoms": 0.556, "formation_energy_eV_per_atom": -2.735, "structure_is_by_analogy": true}, {"formula": "AlF3", "space_group": "R-3c", "share_of_atoms": 0.444, "formation_energy_eV_per_atom": -3.87, "structure_is_from": "the Materials Project"}], "energy_above_that_mixture_meV_per_atom": -23}, "measured": ["Measured on TlAlF4 (tetragonal, P4/mmm): density 6.09 g/cm³.", "Measured on AlTlF4 (P4/mmm): volume 14.23 Å³/atom (diffraction).", "Measured on AlTlF4 (P4/mmm): volume 13.87 Å³/atom (diffraction)."], "structure": {"cell": {"a": 13.588, "b": 5.071, "c": 5.097, "beta": 111.46}, "sites": [["Tl", "4e", 0, 0.2383, 0.25], ["Al", "4c", 0.25, 0.25, 0], ["F", "8f", 0.1126, 0.3133, 0.8568], ["F", "8f", 0.2291, 0.0375, 0.2662]], "relaxed_in": "r²SCAN", "before_relaxation": {"source": "a calculated one from the Materials Project", "space_group": "C2/c", "cell": {"a": 13.559, "b": 5.058, "c": 5.087, "beta": 111.49}, "sites": [["Tl", "4e", 0, 0.236, 0.25], ["Al", "4c", 0.25, 0.25, 0], ["F", "8f", 0.1124, 0.3162, 0.8561], ["F", "8f", 0.2284, 0.037, 0.265]]}}, "notes_on_the_results": {"notes": ["Through its 8 F, Tl shares faces with 4 Tl, edges with 4 Tl, and corners with 8 Al. Through its 6 F, Al shares corners with 8 Tl and 4 Al (Al–F–Al 156°).", "Another structure of this formula, one from the Materials Project in space group I4/mcm, lies 3 meV per atom above the crystal, which counts as a tie, and has nearly the same volume.", "The relaxed crystal is itself among the listed phases, one from the Materials Project, and the Materials Project or the COD lists a sample in its space group.", "No moments survive from a start with parallel spins.", "The band gap is indirect, from a point near k = (0.26, 0.44, −0.37) to a point near k = (0.44, 0.52, −0.44). At their nearest, the two edges' k-points lie 0.14 Å⁻¹ apart. The least direct gap lies at a point near k = (0.43, 0.51, −0.43). Here k is in the reciprocal axes of the conventional cell."]}, "run_times": {"relaxation_and_ground_state": ["Our DFT code, r²SCAN single point, 2 runs (12 atoms): 7 s (32 k-points) and 8 s (60 k-points, spin-polarised) on 4 vCPUs (AMD EPYC).", "Our DFT code, r²SCAN relaxation (12 atoms, 60 k-points, 6 steps): 11 s on 4 vCPUs (AMD EPYC).", "Our DFT code, r²SCAN relaxation (12 atoms, 243 k-points, 2 steps): 7 s on 16 vCPUs (AMD EPYC).", "Our DFT code, r²SCAN single point with band energies (12 atoms, 60 k-points, bands at 112 k-points): 9 s on 16 vCPUs (AMD EPYC).", "Our DFT code, r²SCAN single point with band energies, 2 runs (12 atoms, 60 k-points): 12 s (bands at 60 k-points) and 14 s (bands at 68 k-points) on 4 vCPUs (AMD EPYC).", "Our DFT code, r²SCAN+SOC single point with band energies, 2 runs (12 atoms, 32 k-points): 8 s (bands at 14 k-points) and 9 s (with a search for the band edges over many further k-points) on 16 vCPUs (AMD EPYC).", "Together these used 12 vCPU-minutes."]}}